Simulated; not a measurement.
{"formula": "CrNi5", "space_group": "Cmmm", "property": "plasma frequency and Fermi velocity", "method": {"name": "r²SCAN", "program": "The DFT code and BoltzTraP2 26.3.1", "known_error": "In our tests on 28 metals, its plasma frequencies missed the measured ones by 13% in the median and were mostly too high, most of all in the magnets Fe and FeSn, at 1.7 and 2.6 times the measured."}, "notes": ["BoltzTraP2 interpolated the bands from 1296 irreducible k-points. The sums over the Fermi surface are at 300 K, without spin–orbit coupling. The plasma frequency is Drude's, unscreened. All electrons are taken to have one mean free path λ, which isn't calculated. Correlations that make electrons heavier are left out.", "These are the figures of the magnetic order that is given, and can change much with that order.", "The remaining notes are on the crystal's structure and ground state.", "r²SCAN puts the magnetic metals Cr, Fe and Co too low in energy beside many of their compounds, so one that has been made can seem unstable, most of all where that element is among its competing phases.", "r²SCAN can give a metal moments that are too large, or that the real one lacks, and can choose the wrong order."], "caution": "The crystal's structure or ground state is in some doubt; see the notes after the results.", "structure": {"cell": {"a": 3.505, "b": 10.517, "c": 3.528}, "sites": [["Cr", "2a", 0, 0, 0], ["Ni", "2c", 0.5, 0, 0.5], ["Ni", "4i", 0, 0.3333, 0], ["Ni", "4j", 0, 0.1688, 0.5]], "relaxed_in": "r²SCAN", "starting_structure": "a calculated one from the Alexandria database"}, "values": {"plasma_frequency_eV": 3.97, "rms_fermi_velocity_1e5_m_per_s": 2.54, "resistivity_times_mean_free_path_1e-16_ohm_m2": 9.06, "lowest_plasma_frequency_eV": 3.55, "highest_plasma_frequency_eV": 4.46, "resistivity_times_mean_free_path_along_best_axis_1e-16_ohm_m2": 7.5, "resistivity_times_mean_free_path_along_worst_axis_1e-16_ohm_m2": 11.6, "spin_polarisation_of_current_percent": 20}, "ground_state": {"method": "r²SCAN", "program": "dft", "energy_above_hull_meV_per_atom": 28, "magnetic_order": "ferromagnetic", "kind_of_order_is_decided_in_this_method": false}, "notes_on_the_results": {"notes": ["The plasma frequency is 4.46 eV along a, 3.83 along c and 3.55 along b, with a root mean square of 3.97.", "The resistivity times λ is 7.50 × 10⁻¹⁶ Ω m² along a, 8.97 along c and 11.6 along b, with a harmonic mean of 9.06.", "The mean plasma frequency is 3.07 eV for the majority spin and 2.51 eV for the minority spin, which add in squares. In these sums the two spins have 0.57 and 0.44 states per eV and atom, with root-mean-square velocities of 2.62 and 2.43 × 10⁵ m/s. With one relaxation time, the current's spin polarisation is 20%, in favour of the majority spin.", "The remaining notes are on the crystal's structure and ground state.", "The magnetic order is undecided, since the lowest states are too close to rank with confidence."]}, "run_times": {"this_property": ["r²SCAN single point with band energies, 7 runs (6 atoms, 1,536 k-points, spin-polarised): from 13 s (bands at 432 k-points) to 19 s (bands at 320 k-points) on 16 vCPUs (AMD EPYC), summing to 2.0 min.", "BoltzTraP2, band interpolation and Boltzmann transport, 3 runs (6 atoms): from 9 s (15 bands, 216 irreducible k-points) to 17 s (16 bands, 1,296 irreducible k-points) on 4 vCPUs (AMD EPYC), summing to 35 s.", "Together these used 34 vCPU-minutes."]}}